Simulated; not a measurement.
{"formula": "Na3SmY2S6", "space_group": "C2/m", "property": "relaxed structure and formation energy", "method": {"name": "r²SCAN", "program": "our DFT code", "known_error": "On compounds of trivalent lanthanides with 4f in the core in our tests, it missed measured volumes by 1.5% and five formation enthalpies by 0.1 eV per atom on average. Its competing phases and elements may have used any of our builds. Put on one zero, their energies agreed within 0.13 meV per atom in nine of ten, but about one magnetic run in fifty ended in another state."}, "notes": ["A learned potential took the relaxation's first steps, and DFT finished it. No distortion of lower symmetry was looked for, except any that an order of spins or orbitals brings, so the crystal may be unstable against one.", "The hull is built from a list of measured and predicted phases of these elements, in the same method. Most of those were relaxed by a learned potential and then loosely by DFT, which in a few left the potential's cell as it was.", "A label such as Na1 counts that element's sites, in the structure's order.", "Our list of phases has no other structure of this formula, so none was compared.", "Sm is calculated as trivalent, with its 4f electrons held in the core, so their moment and levels are left out. Its PAW file is pslibrary's, regenerated with an added f projector that was set by agreement with VASP.", "Holding 4f in the core leaves false steps in formation energy from one lanthanide to the next. The energy above the hull mostly cancels these steps. A frozen 4f shell overstates the lanthanides' contraction. In our r²SCAN tests against measured cells, insulators' volumes were typically 2% too large with Pr or Nd and 1 to 2% too small with Dy to Tm, against 0.5% too large with Y, La or Lu. Sm's empty 4f level may really lie below the conduction band, and narrow the gap.", "The gap in r²SCAN is usually too narrow, unless a real 4f level lies inside it."], "values": {"formation_energy_eV_per_atom": -2.133, "energy_above_hull_meV_per_atom": 1, "band_gap_eV": 2.66, "gap_is_direct": false, "least_direct_gap_eV": 2.98, "density_g_per_cm3": 3.55, "volume_Å3_per_atom": 23.01, "magnetic_order_without_4f_moments": "none", "dimensions_of_bonding": 3, "is_polar": false, "nearest_neighbours_Å": {"Y–S": 2.75, "Sm–S": 2.8, "Na–S": 2.9}, "neighbours": {"Na1": "6 S (2 at 2.90 and 4 at 2.94 Å) [NaS₆ octahedron, angles 86 to 94°]", "Na2": "6 S (2 at 2.90, 2 at 2.93 and 2 at 2.94 Å) [NaS₆ octahedron, angles 86 to 94°]", "Sm": "6 S at 2.80 Å [SmS₆ octahedron, angles 87 to 93°]", "Y": "6 S (4 at 2.75 and 2 at 2.76 Å) [YS₆ octahedron]", "S1": "2 Y at 2.76 Å, 1 Sm at 2.80 Å and 3 Na (1 at 2.90 and 2 at 2.93 Å)", "S2": "2 Y at 2.75 Å, 1 Sm at 2.80 Å and 3 Na (1 at 2.90 and 2 at 2.94 Å)"}, "shortest_distances_of_other_pairs_Å": {"Na–Na": 4.0}, "lowest_mixture_of_other_formulas": [{"formula": "NaYS2", "space_group": "R-3m", "share_of_atoms": 0.667, "formation_energy_eV_per_atom": -2.146, "structure_is_from": "the Materials Project"}, {"formula": "NaSmS2", "space_group": "R-3m", "share_of_atoms": 0.333, "formation_energy_eV_per_atom": -2.111, "structure_is_from": "the Materials Project"}], "energy_above_that_mixture_meV_per_atom": 1}, "structure": {"cell": {"a": 6.937, "b": 12.016, "c": 7.017, "beta": 109.26}, "sites": [["Na", "2a", 0, 0, 0], ["Na", "4g", 0, 0.3336, 0], ["Sm", "2d", 0, 0.5, 0.5], ["Y", "4h", 0, 0.1668, 0.5], ["S", "4i", 0.2383, 0, 0.7302], ["S", "8j", 0.2459, 0.3308, 0.7297]], "relaxed_in": "r²SCAN", "before_relaxation": {"source": "a calculated one from the Alexandria database", "space_group": "C2/m", "cell": {"a": 6.961, "b": 12.056, "c": 7.08, "beta": 109.13}, "sites": [["Na", "2a", 0, 0, 0], ["Na", "4g", 0, 0.3334, 0], ["Sm", "2d", 0, 0.5, 0.5], ["Y", "4h", 0, 0.1667, 0.5], ["S", "4i", 0.2379, 0, 0.7288], ["S", "8j", 0.2452, 0.3309, 0.7282]]}}, "notes_on_the_results": {"notes": ["Through its 6 S, each Na shares edges with 6 Na, 2 Sm and 4 Y, and corners with 2 Sm and 4 Y. Through its 6 S, Sm shares edges with 6 Na and 6 Y, and corners with 6 Na. Through its 6 S, Y shares edges with 6 Na, 3 Sm and 3 Y, and corners with 6 Na.", "The formation energy is relative to bcc Na, rhombohedral Sm, hcp Y (ferromagnetic in r²SCAN, unlike the real metal; the moments lower that metal by about 40 meV per Y atom) and orthorhombic S₈.", "No moments survive from a start with parallel spins.", "The band gap is indirect, from Γ to the zone-boundary point k = (0, 1, 0). The least direct gap lies at a point near k = (0, 0.85, 0). Here k is in the reciprocal axes of the conventional cell."]}, "run_times": {"relaxation_and_ground_state": ["The learned potential PET-OMat, first guess at the structure, which DFT may not use (12 atoms): 10 s on 4 vCPUs (AMD EPYC).", "Our DFT code, r²SCAN single point, 2 runs (12 atoms): 18 s (135 k-points) and 27 s (32 k-points, spin-polarised) on 4 vCPUs (Intel Xeon).", "Our DFT code, r²SCAN relaxation (12 atoms, 32 k-points, 5 steps): 20 s on 4 vCPUs (Intel Xeon).", "Our DFT code, r²SCAN single point with band energies (12 atoms, 32 k-points, bands at 65 k-points): 7 s on 16 vCPUs (Intel Xeon).", "Our DFT code, r²SCAN single point with band energies, 2 runs (12 atoms, 32 k-points): 14 s (bands at 18 k-points) and 15 s (bands at 15 k-points) on 4 vCPUs (Intel Xeon).", "Together these used 8.8 vCPU-minutes."]}}